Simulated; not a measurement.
{"formula": "BaIn4", "space_group": "I4/mmm", "property": "Raman spectrum", "method": {"name": "harmonic modes at Γ, from force constants by perturbation theory in r²SCAN", "program": "The DFT code, with our own scripts for the modes and their symmetries", "known_error": "In our tests on 8 metals, half of 23 measured Raman lines were met within 2.1%, but three were 13 to 15% off."}, "notes": ["The lines' areas aren't calculated.", "A negative frequency is an imaginary one.", "The k-points can move a metal's low modes far: in our tests a denser mesh raised one by half in one metal, and made a large imaginary one real in another."], "caution": "Some of these results are doubtful; see the notes after them.", "values": {"lines_allowed_by_symmetry": 4, "strongest_line_cm-1": null, "strongest_line_percent_of_area": null, "strongest_line_efficiency_1e-9_per_cm_per_sr": null, "total_efficiency_1e-9_per_cm_per_sr": null, "lines": [{"frequency_cm-1": -2, "symmetry": "Eg", "kinetic_energy_and_motion": "In 100%"}, {"frequency_cm-1": 92, "symmetry": "B1g", "kinetic_energy_and_motion": "In 100%"}, {"frequency_cm-1": 132, "symmetry": "Eg", "kinetic_energy_and_motion": "In 100%"}, {"frequency_cm-1": 162, "symmetry": "A1g", "kinetic_energy_and_motion": "In 100%"}], "optical_modes_by_where_symmetry_allows_them": {"Raman": "A1g + B1g + 2Eg", "infrared": "2A2u + 2Eu"}}, "structure": {"cell": {"a": 5.006, "c": 12.103}, "sites": [["Ba", "2a", 0, 0, 0], ["In", "4d", 0, 0.5, 0.25], ["In", "4e", 0, 0, 0.3828]], "relaxed_in": "r²SCAN", "starting_structure": "a calculated one from the Materials Project"}, "ground_state": {"method": "r²SCAN", "program": "dft", "energy_above_hull_meV_per_atom": 0, "magnetic_order": "none"}, "notes_on_the_results": {"notes": ["In frozen waves, with the same functional and other k-points, the mode nearest to the one at 2i cm⁻¹ lies at 10, so that frequency is doubtful.", "In r²SCAN the crystal has no gap, so any laser would be in resonance.", "The lowest frequency is too near zero to tell whether the crystal would distort, since for such a vibration a real one under 20 cm⁻¹ can't be told from an imaginary one.", "In its harmonic spectrum, by frozen waves, a mode at Γ or on the zone's boundary is too soft, beside the calculation's noise, to be sure of its frequency or that it's real.", "The remaining notes are on the crystal's structure and ground state.", "Learned potentials relaxed some other structures of this formula and put them higher, and DFT didn't calculate them, so one may still be lower."]}, "run_times": {"this_property": ["r²SCAN DFPT Γ-point phonons with their ground state (5 atoms, 576 k-points): 2.1 min on 16 vCPUs (AMD EPYC)."]}}